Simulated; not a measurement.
{"formula": "HgN2I2", "space_group": "C2/m", "property": "relaxed structure and formation energy", "method": {"name": "r²SCAN+rVV10", "program": "dft", "known_error": "On layered crystals in our tests, it missed measured formation enthalpies by 0.08 eV per atom and volumes by 1.9% on average. Its competing phases and elements may have used any of our builds. Put on one zero, their energies agreed within 0.13 meV per atom in nine of ten, but about one magnetic run in fifty ended in another state."}, "notes": ["A learned potential took the relaxation's first steps, and DFT finished it. No distortion of lower symmetry was looked for, except any that an order of spins or orbitals brings, so the crystal may be unstable against one.", "The values with spin–orbit coupling rest on a further run, with no atom moved. All the others leave it out.", "The hull is built from a list of measured and predicted phases of these elements, in the same method. Most of those were relaxed by a learned potential and then loosely by DFT, which in a few left the potential's cell as it was.", "Our list of phases has no other structure of this formula, so none was compared.", "The gap in r²SCAN+rVV10 is typically 20 to 30% too narrow, by our tests.", "With spin–orbit coupling a gap in r²SCAN+rVV10 is usually too narrow, so it needn't be nearer the real one than the gap without."], "caution": "Some of these results are doubtful; see the notes after them.", "structure": {"cell": {"a": 7.477, "b": 4.232, "c": 9.831, "beta": 90.88}, "sites": [["Hg", "2a", 0, 0, 0], ["N", "4i", -0.071, 0, 0.5126], ["I", "4i", 0.3419, 0, 0.822]], "relaxed_in": "r²SCAN+rVV10", "before_relaxation": {"source": "a calculated one from the Alexandria database", "space_group": "C2/m", "cell": {"a": 7.819, "b": 4.293, "c": 11.469, "beta": 92.25}, "sites": [["Hg", "2a", 0, 0, 0], ["N", "4i", 0.0103, 0, 0.5483], ["I", "4i", 0.342, 0, 0.8479]]}}, "values": {"formation_energy_eV_per_atom": -0.18, "energy_above_hull_meV_per_atom": 38, "cohesive_energy_eV_per_atom": 2.83, "band_gap_eV": 1.51, "gap_is_direct": false, "least_direct_gap_eV": 1.8, "density_g_per_cm3": 5.15, "volume_Å3_per_atom": 31.1, "magnetic_order": "none", "formation_energy_with_spin_orbit_eV_per_atom": -0.176, "band_gap_with_spin_orbit_eV": 1.3, "least_direct_gap_with_spin_orbit_eV": 1.69, "dimensions_of_bonding": 2, "is_polar": false, "nearest_neighbours_Å": {"N–N": 1.09, "Hg–I": 2.98}, "neighbours": {"Hg": "6 I (4 at 2.98 and 2 at 3.12 Å) [HgI₆ octahedron]", "N": "1 N at 1.09 Å", "I": "3 Hg (2 at 2.98 and 1 at 3.12 Å)"}, "lowest_mixture_of_other_formulas": [{"formula": "HgI2", "space_group": "Cmc2_1", "share_of_atoms": 0.6, "formation_energy_eV_per_atom": -0.332, "structure_is_from": "the Materials Project"}, {"formula": "N2", "space_group": "P4_2/mnm", "share_of_atoms": 0.4, "formation_energy_eV_per_atom": -0.047, "structure_is_from": "the Materials Project"}], "energy_above_that_mixture_meV_per_atom": 38}, "notes_on_the_results": {"notes": ["The crystal's relaxation moved far from the starting structure.", "Through its 6 I, Hg shares edges with 6 Hg. That count leaves out N.", "The strongest bonds, judged by their lengths, form layers and separate N₂ groups, and the shortest contact between those is N–N at 3.42 Å. That joins two of one kind of part, and not parts of different kinds.", "The formation energy is relative to solid Hg, N₂ molecules and solid I₂.", "No moments survive from a start with parallel spins.", "The band gap is indirect, from the zone-boundary point k = (0, 0, 0.5) to the zone-boundary point k = (0.5, 0.5, 0). The least direct gap lies at the zone-boundary point k = (1, 0, 0). Here k is in the reciprocal axes of the conventional cell."]}, "run_times": {"relaxation_and_ground_state": ["The learned potential PET-MAD, first guess at the structure, which DFT may not use (5 atoms): 11 s on 4 vCPUs (Intel Xeon).", "r²SCAN+rVV10 single point, 2 runs (5 atoms): 6 s (50 k-points) and 9 s (48 k-points, spin-polarised) on 4 vCPUs (Intel Xeon).", "r²SCAN+rVV10 relaxation, 2 runs (5 atoms): 12 s (72 k-points, 2 steps) and 24 s (48 k-points, 13 steps) on 4 vCPUs (Intel Xeon).", "r²SCAN+rVV10 relaxation (5 atoms, 243 k-points, 4 steps): 15 s on 16 vCPUs (Intel Xeon).", "r²SCAN+rVV10 single point with band energies, 2 runs (5 atoms, 72 k-points): 6 s (bands at 29 k-points) and 20 s (bands at 127 k-points) on 4 vCPUs (Intel Xeon).", "r²SCAN+rVV10+SOC single point with band energies (5 atoms, 50 k-points, bands at 11 k-points): 11 s on 4 vCPUs (Intel Xeon).", "r²SCAN+rVV10+SOC single point with band energies (5 atoms, 50 k-points, with a search for the band edges over many further k-points): 7 s on 16 vCPUs (Intel Xeon).", "Together these used 12 vCPU-minutes."]}}